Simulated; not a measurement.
{"fragment": "Si2H6", "formula": "Si2H6", "covered_by": "N(CH3)2*, 6 in the cell, or 3.9 a nm²", "face": "NbSi₂(10-12)", "about": "Part of a network of reactions for the thermal atomic layer deposition of NbSi2 on itself. The slab was cut from the crystal at rev-vdW-DF2's lattice (a = 4.810, c = 6.607 Å), and is 7.6 Å thick, with its lowest 52% of atoms held and Si outermost. In rev-vdW-DF2 it had the lowest surface energy, by only 1 to 3%, of 24 endings of 6 low-index faces that aren't polar, each in its smallest cell, at chemical potentials midway between those of the film's equilibria with its two neighbouring solids. In rev-vdW-DF2's tests of this slab with Cl, CO and an adatom, a finer k-mesh than the energies' moved an energy of adsorption by up to 0.006 eV (0.5%), a wider cell (where the site was the same) by 0.01 eV (1.0%), and more held layers by 0.03 eV (2.5%), where the percentages are of those energies' mean size.", "method": "Plane-wave PAW DFT in our DFT code. rev-vdW-DF2 made the structures and vibrations, from starts that learned potentials proposed, and r²SCAN+rVV10, optB88-vdW and RPBE are single points on those structures. optB88-vdW is close kin to rev-vdW-DF2, so their agreement shows little. RPBE has no dispersion, so it binds large fragments too weakly, to the slab and to each other. A star marks what is adsorbed. Energies are electronic, with no zero-point energy unless they say so. PET-MAD ran with D3 dispersion. The slab is Nb27Si60, with its lowest 45 atoms held, in a cell of 1.53 nm² by 27.5 Å, with a dipole correction. Its k-mesh is 2×2 shifted for structures and 3×3 shifted for energies, which are extrapolated from a Gaussian smearing of 0.2 eV. Each energy had a search for lower electronic states. rev-vdW-DF2's also tested for a magnet, and the other methods have spin only where it found one. In a bond or a structure the slab's atoms are marked (s) and the layer's (l), and z is from the slab's highest atom under the layer alone. Atoms count as bonded within 1.22 times the sum of their covalent radii plus 0.1 Å, and hollows of different stacking aren't told apart. Wavenumbers are with the slab held still, so by the reduced mass the stretch of a bond to one of its atoms is too low, by up to about half where that atom is much the lighter. The layer is held still too, so the stretch of a heavy atom's bond to one of its light atoms can be several times too low. The layer's copies are spectators, and whatever the equation names is added to them. Every structure has that same count, which stay whole on the slab but are arranged anew, and its energy is taken against the layer alone, as its own search arranged it, which needn't be the lowest way. What is added can squeeze the spectators into the rest of a small cell, which can cost more than on a wide face at this coverage. Only a metal atom that is added, bare or in a complex, may bond to spectators, and not if one of its ligands is their like. Any other bond to one counts as another species, and so as another step. Whether such a layer would form, or last at a process's temperature, isn't tested here.", "the_layer_alone_in_rev-vdW-DF2": {"copies_by_their_bonds": {"N to 1 Nb and 1 Si": 3, "N to 1 Si": 3}}, "known_errors": ["Against 9 binding energies of H, O and small molecules on Ru, Rh and Ir, derived from measurements, the mean absolute error was 0.33 eV (29% of the mean size) in rev-vdW-DF2, 0.49 (43%) in r²SCAN+rVV10, 0.33 (29%) in optB88-vdW and 0.29 (25%) in RPBE. In rev-vdW-DF2, all of them were too strong. RPBE's error is mostly that of NH₃ and two alkanes, which it binds too weakly or not at all. In rev-vdW-DF2, 7 differences between them of over 0.2 eV (0.61 on average) were 25% off, and 100% had the right sign. So rev-vdW-DF2 missed our pass mark (0.2 eV and 25%, with differences under 50% off and 85% right in sign). Trends between faces are barely tested. No measured case had a halogen, a precursor or a large ligand, or was on Mo or a compound.", "That check is of clean faces. Among spectators only two values were checked, water's binding among O on Ru and CO's barrier to burning among O on Rh (with 0.44 of a layer, against the measured 0.5), and the mean absolute error was 0.18 eV (20% of the mean size) in rev-vdW-DF2, 0.33 (37%) in r²SCAN+rVV10, 0.18 (21%) in optB88-vdW and 0.27 (30%) in RPBE. These are too few for a pass.", "A lower arrangement may exist. A fragment that is no step's reactant has seldom had such a start.", "Of 161 random states and tops on covered faces, a search twice as long from another seed found one lower by over 0.1 eV for 29 (18%), by 1.12 eV at most, and only a higher one for 25. It found one for 1 of the 2 that had none.", "In 14 random cases with no spin in the narrower cells, VASP's r²SCAN+rVV10 gave the saddles' heights over their two ends within 0.008 eV of this program's on average (1.0% of their mean size), and 0.04 eV at worst."], "search": "The learned potential PET-MAD relaxed 56 starts, and then 32 changes to the lowest. The starts brought the free molecule down onto the layer or into a hole in it, or took its poses from the clean face, so a lower form may lie behind a barrier. Some were set aside, as it broke up (5 starts); one of the slab's atoms left its site (1 start). Another learned potential relaxed the lowest again. DFT relaxed 6 of the proposed structures.", "reaction": "Si2H6(g) → Si2H6*", "its_energy_eV": {"covered": {"rev-vdW-DF2": -0.33, "r²SCAN+rVV10": -0.4, "optB88-vdW": -0.22, "RPBE": 1.01, "range": "1.41 eV, 288% of their mean size (0.18 eV without RPBE)", "signs": "differ, but only by RPBE's"}, "clean": {"rev-vdW-DF2": -0.98, "r²SCAN+rVV10": -1.0, "optB88-vdW": -0.82, "RPBE": -0.14}}, "rise_from_the_clean_face_eV": {"rev-vdW-DF2": 0.65, "r²SCAN+rVV10": 0.6, "optB88-vdW": 0.59, "RPBE": 1.15, "range": "0.56 eV, 75% of their mean size (0.06 eV without RPBE)", "signs": "agree"}, "entrance": {"about": "A rough estimate of what it costs to get through the layer. PET-MAD pressed the molecule through the layer onto the slab and lifted it off in several ways, and DFT relaxed only the highest point of the lowest one or two, with the height of its centre held and springs that keep its bonds from stretching far, which can raise it. A point whose layer then moved by over 0.8 Å is passed over, so the easiest way in may be lower. It lay 2.9 Å from the slab. That is no saddle, it includes any rearranging of the layer, and the factor has no entropy. The layer moved by up to 0.3 Å in that relaxation, so a point further in may lie higher.", "above_the_free_molecule_eV": {"rev-vdW-DF2": 0.13, "r²SCAN+rVV10": 0.03, "optB88-vdW": 0.04, "RPBE": 1.28, "range": "1.25 eV, 338% of their mean size (0.10 eV without RPBE)", "signs": "too near zero to tell"}, "°C": [200, 300, 400], "log10_Boltzmann_factor": {"rev-vdW-DF2": [-1.4, -1.2, -1.0], "r²SCAN+rVV10": [-0.3, -0.3, -0.2], "optB88-vdW": [-0.4, -0.4, -0.3], "RPBE": [-13.6, -11.2, -9.6], "range": [13.3, 10.9, 9.4], "range_without_RPBE": [1.1, 0.9, 0.8]}}, "in_rev-vdW-DF2": {"bonded": "Si to 2 Nb and 1 Si; H to 1 Nb (×2)", "bonded_on_the_clean_face": "Si to 2 Nb and 1 Si; H to 1 Nb (×2)", "bonds_to_the_slab_Å": {"Si5–Nb(s)": [2.69, 2.73], "Si5–Si(s)": [2.71], "H7–Nb(s)": [1.86], "H8–Nb(s)": [1.93]}, "own_bonds_Å": {"Si1–H2": 1.49, "Si1–H3": 1.5, "Si1–H4": 1.5, "Si1–Si5": 2.38, "Si5–H6": 1.51, "Si5–H7": 1.8, "Si5–H8": 1.7}, "bader_charge_e": -0.62, "bader_charges_e": {"Si1": 1.85, "H2": -0.65, "H3": -0.66, "H4": -0.65, "Si5": 1.16, "H6": -0.64, "H7": -0.47, "H8": -0.56}, "work_function_eV": {"the_layer_alone": 3.46, "with_it": 3.73}, "wavenumbers_cm-1": "81 98 122 151 170 229 383 424 453 478 490 645 784 840 855 902 912 1117 1356 1580 2052 2085 2131 2158", "to_the_nearest_spectators_Å": ["H7–H(l) 1.80", "H6–H(l) 2.08", "H4–H(l) 2.29"], "structure_Å": "Si1 0.00 0.00 2.60; H2 -1.40 0.50 2.51; H3 0.52 0.42 3.94; H4 -0.05 -1.50 2.61; Si5 1.60 0.77 1.01; H6 2.50 1.38 2.06; H7 2.76 -0.60 0.93; H8 1.06 2.33 0.60; Nb(s) 1.35 2.20 -1.30; Nb(s) 2.75 -0.69 -0.92; Si(s) 3.74 1.70 -0.37; H(l) 3.39 -1.36 2.43; H(l) 4.46 1.24 2.72; H(l) -0.65 -3.69 2.32"}, "doubts": ["Some of these results are doubtful; see the notes after them."], "notes_on_the_results": {"doubts": ["In rev-vdW-DF2 3 of 6 starts of Si2H6* didn't stay as they were. The lowest of those became SiH3SiH2* + H*, 0.27 eV below the given state, which may be short-lived.", "In rev-vdW-DF2 2 of 4 starts of Si2H6* on the clean face didn't stay as they were. The lowest of those became SiH3SiH2* + H*, 0.05 eV above the given state, which may be short-lived.", "On PET-MAD 15 of 40 starts of Si2H6* on the clean face broke up, so it may split as it lands. Its state is only the lowest that stayed whole."]}, "run_times": ["a search for a fragment's layers with the learned potential PET-MAD (195 atoms): 8,173 s on 16 vCPUs (AMD EPYC).", "anneals by molecular dynamics, and relaxations with a learned potential, and not DFT (141 atoms): 118 s on one shared H100.", "relaxations with a learned potential, and not DFT, 2 runs (141 to 149 atoms): 2 s each on one shared H100.", "rev-vdW-DF2 relaxation of a slab in our DFT code, 11 runs (141 to 149 atoms): 140 to 1,123 s each on 16 vCPUs (AMD EPYC, Intel Xeon).", "rev-vdW-DF2 single point on a slab in our DFT code, with a search for lower electronic states, 7 runs (141 to 149 atoms): 25 to 735 s each on 16 vCPUs (AMD EPYC, Intel Xeon).", "a search for a fragment's poses with the learned potential PET-MAD (95 atoms): 325 s on 16 vCPUs (AMD EPYC).", "a search for a fragment's poses among spectators with the learned potential PET-MAD (149 atoms): 1,627 s on 16 vCPUs (Intel Xeon).", "r²SCAN+rVV10 single point on a slab in our DFT code, with a search for lower electronic states, 4 runs (141 to 149 atoms): 166 to 255 s each on 16 vCPUs (AMD EPYC).", "optB88-vdW single point on a slab in our DFT code, with a search for lower electronic states, 4 runs (141 to 149 atoms): 76 to 81 s each on 16 vCPUs (AMD EPYC, Intel Xeon).", "RPBE single point on a slab in our DFT code, with a search for lower electronic states, 4 runs (141 to 149 atoms): 41 to 156 s each on 16 vCPUs (AMD EPYC, Intel Xeon).", "rev-vdW-DF2 force constants of an adsorbate by finite differences in our DFT code, 2 runs (149 atoms): 401 to 594 s each on 16 vCPUs (AMD EPYC, Intel Xeon).", "rev-vdW-DF2 relaxation with a molecule's height held in our DFT code, with the learned potential PET-MAD choosing the steps, 2 runs (149 atoms): 92 to 148 s each on 16 vCPUs (AMD EPYC, Intel Xeon)."]}